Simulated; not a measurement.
{"formula": "Ba4InN", "space_group": "Cmcm", "property": "one free layer's structure and bands, and the energy to peel it off the crystal", "method": {"name": "r²SCAN+rVV10", "program": "dft", "known_error": "In our tests its exfoliation energies lay within the wide scatter of measurements for three crystals and 35% under the one measurement for a fourth, and of gapless layers only graphene has been compared, whose work function it put 0.3 eV too low."}, "notes": ["Energies are for each Å² that the layer has in the crystal.", "The layer's values leave out spin–orbit coupling.", "The layer was relaxed with about 14 Å of vacuum between its images, keeping its symmetry, and wasn't tested for distortions or unstable vibrations. Its cell is converged to about 0.3% by its stress, with any steps made between relaxations in fixed cells.", "The space group and the ground state are the bulk crystal's, as are the sizes of the errors in the later notes, though their warnings about the method hold for the layer too.", "The remaining notes are on the crystal's structure and ground state.", "r²SCAN+rVV10 can give a metal moments that are too large, or that the real one lacks, and can choose the wrong order."], "caution": "Some of these results are doubtful; see the notes after them.", "values": {"exfoliation_energy_meV_per_Å2": 32.5, "exfoliation_energy_meV_per_atom": 118, "exfoliation_energy_from_a_better_stacking_meV_per_Å2": 35.4, "layer_band_gap_eV": 0.0, "layer_states_at_fermi_level_per_eV_per_atom": 0.68, "layer_work_function_eV": 2.31, "layer_magnetic_order": null, "layer_thickness_between_outermost_nuclei_Å": 7.63, "layer_strain_when_freed_percent": {"least": -5.2, "greatest": 1.5}, "layer_spacing_in_the_crystal_Å": 10.45, "shortest_contact_between_layers_Å": 4.11}, "structure": {"free_layer": {"layer_group_in_its_standard_setting": "pmma", "cell": {"a": 5.323, "b": 7.918, "gamma": 90.0}, "columns": ["element", "x", "y", "height_Å"], "atoms": [["Ba", 0.0, 0.0015, -3.816], ["Ba", 0.0, 0.4985, -3.816], ["Ba", 0.5, 0.75, -1.692], ["Ba", 0.0, 0.0, 0.0], ["Ba", 0.0, 0.5, 0.0], ["Ba", 0.5, 0.25, 1.692], ["Ba", 0.0, 0.5015, 3.816], ["Ba", 0.0, 0.9985, 3.816], ["In", 0.5, 0.25, -2.025], ["In", 0.5, 0.75, 2.025], ["N", 0.0, 0.75, -2.293], ["N", 0.0, 0.25, 2.293]], "relaxed_in": "r²SCAN+rVV10"}, "bulk_crystal": {"cell": {"a": 5.613, "b": 20.9, "c": 7.799}, "sites": [["Ba", "4a", 0, 0, 0], ["Ba", "4c", 0, 0.4177, 0.25], ["Ba", "8f", 0, 0.1782, 0.5016], ["In", "4c", 0, 0.6016, 0.25], ["N", "4c", 0, 0.9007, 0.25]], "relaxed_in": "r²SCAN+rVV10", "starting_structure": "a calculated one from the Alexandria database"}}, "ground_state": {"method": "r²SCAN+rVV10", "program": "dft", "energy_above_hull_meV_per_atom": 15, "magnetic_order": "ferromagnetic"}, "notes_on_the_results": {"notes": ["Those differ slightly, which adds to the error of any difference between the runs, and can by itself fail a check.", "By an estimate from runs of rigid layers, the crystal would gain 2.9 meV/Å² by sliding its layers to another stacking.", "The crystal's moments died in the free layer, and its values are without them. But its runs passed through a lower state on the way, so it may well be magnetic, and no order is given.", "The shortest contact between the crystal's layers is Ba–Ba, which may be partly a chemical bond, unlike those in the van der Waals crystals of our tests."]}, "run_times": {"this_property": ["r²SCAN+rVV10 single point, 43 runs (12 atoms, 490 k-points, spin-polarised): 70 s to 4.3 min each on 16 vCPUs, summing to 2.0 h.", "r²SCAN+rVV10 single point, 3 runs (12 atoms, cell with vacuum): from 39 s (77 k-points) to 8.4 min (70 k-points, spin-polarised) on 16 vCPUs (AMD EPYC), summing to 12 min.", "r²SCAN+rVV10 relaxation in a fixed cell, 7 runs (12 atoms, 70 k-points, cell with vacuum): from 72 s (3 steps) to 8.3 min (spin-polarised, 6 steps) on 16 vCPUs (AMD EPYC), summing to 25 min.", "r²SCAN+rVV10 single point with band energies (12 atoms, 77 k-points, bands at 81 k-points, cell with vacuum): 57 s on 16 vCPUs (AMD EPYC).", "Together these used 42 vCPU-hours."]}}